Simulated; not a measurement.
{"formula": "CaTiO3", "space_group": "Cmcm", "property": "refractive index and optical absorption", "method": {"name": "r²SCAN by independent particles, moved to HSE06's gap, without excitons, local fields, phonons or spin–orbit coupling", "program": "dft", "known_error": "In our tests on 54 crystals with direct gaps over 1.2 eV, it missed the refractive index measured below the gap by 3% on average, while Abbe numbers were about a quarter too high, and absorption near the edge was often only half the measured."}, "notes": ["The onsets share the error of HSE06's gap. In our tests on 25 oxides of early transition metals to which it gave 2 to 4 eV, HSE06 missed the measured gap, mostly an edge of absorption, by 0.4 eV on average, and was usually too wide.", "Coordinates of k are in the reciprocal axes of the conventional cell.", "The remaining notes are on the crystal's structure and ground state.", "A real form can lie above another if it is made at high pressure or temperature. DFT can also misrank two forms, as r²SCAN puts rutile above anatase, and hcp Co above bcc.", "The gap in r²SCAN is typically 20 to 30% too narrow, by our tests."], "structure": {"cell": {"a": 7.6, "b": 7.676, "c": 7.667}, "sites": [["Ca", "4c", 0, 0.0099, 0.25], ["Ca", "4c", 0, 0.5148, 0.25], ["Ti", "8d", 0.25, 0.25, 0], ["O", "8e", 0.2054, 0, 0], ["O", "8f", 0, 0.2918, 0.0439], ["O", "8g", 0.2048, 0.7449, 0.25]], "relaxed_in": "r²SCAN", "starting_structure": "a calculated one from the Materials Project"}, "values": {"refractive_index_at_long_wavelengths": 2.23, "electronic_permittivity": 4.97, "refractive_index_at_589_nm": 2.32, "refractive_index_at_589_nm_by_polarisation": {"along a": 2.32, "along b": 2.32, "along c": 2.31}, "birefringence_at_long_wavelengths": 0.009, "birefringence_at_589_nm": 0.011, "abbe_number": 19, "onset_of_direct_absorption_at_1_per_μm_eV": 3.94, "onset_above_band_gap_eV": 0.27, "onset_of_direct_absorption_at_10_per_μm_eV": 4.18, "direct_absorption_at_589_nm_per_μm": 0, "efficiency_of_an_ideal_solar_cell_0.5_μm_thick_by_direct_absorption_percent": 0.1}, "measured": ["Measured on CaTiO3 (perovskite, Pnma): electronic permittivity 6.3.", "Measured on CaTiO3 (Pnma): electronic permittivity 5.7 (single crystal, infrared reflectivity fit).", "Measured on CaTiO3 (perovskite, Pnma): refractive index 2.38 (at 589 nm, single value).", "Measured on CaTiO3 (perovskite, Pnma): refractive index 2.34 (natural mineral).", "Measured on CaTiO3 (perovskite, Pnma): refractive index 2.3.", "Measured on CaTiO3 (perovskite, optically isometric): refractive index 2.38 (at 589 nm, stabilised by a few per cent calcium aluminate in solid solution).", "Measured on CaTiO3 (orthorhombic, Pnma): refractive index 2.33 (at 589 nm).", "Measured on CaTiO3 (perovskite, Pnma): refractive index 2.38 (at 589 nm, mean index).", "Measured on CaTiO3 (perovskite, Pnma): size of the birefringence 0.017 (at 589 nm).", "Measured on CaTiO3 (perovskite, orthorhombic, Pnma): size of the birefringence 0.002 (single crystal, at 589 nm)."], "ground_state": {"method": "r²SCAN", "program": "dft", "energy_above_hull_meV_per_atom": 12, "magnetic_order": "none"}, "notes_on_the_results": {"notes": ["Every transition is moved up by 1.10 eV, which makes the least direct gap 3.67 eV, as in HSE06. That is also its band gap, to within 0.02 eV.", "The transition across r²SCAN's least direct gap, at a point near k = (0.17, 0, 0), is forbidden or nearly so: its Kane energy 2|p|²/m is under 0.01 eV. The first transition at that point whose mean Kane energy is 1 eV or more lies 0.98 eV higher.", "The polarisations' onsets lie close together: their spread, from where one reaches 1 per μm to where all do, is 0.01 eV.", "Up to 11 eV, the mean ε₂, smoothed, has peaks of 8.9 at 5.9 eV, 4.1 at 7.2 eV and 5.9 at 9.5 eV.", "The remaining notes are on the crystal's structure and ground state.", "The crystal lies 12 meV per atom above another structure of this formula, a measured one (COD 1567488) in space group Pnma."]}, "run_times": {"this_property": ["HSE06 single point with band energies (20 atoms, 45 k-points, bands at 2 k-points): 69 s on 16 vCPUs (AMD EPYC).", "r²SCAN single point with independent-particle optics, 2 runs (20 atoms, 72 k-points): 29 s (1 k-point for the optics, 70 empty bands) and 10 min (93 empty bands) on 4 vCPUs (Intel Xeon).", "Together these used 61 vCPU-minutes."]}}